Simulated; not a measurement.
{"material": "Zr₂Si on 6H-SiC(0001)", "family": "contacts to silicon carbide", "design": {"semiconductor": "6H-SiC", "face": "(0001)", "contact": "Zr2Si"}, "name": "Zr₂Si on 6H-SiC(0001)", "semiconductor": "6H-SiC", "semiconductor_face": "(0001)", "contact": "Zr2Si", "contact_structure": "relaxed from COD 2310931", "contact_space_group": "I4/mcm", "spin": "none, so any magnetic order is left out", "terminating_element": null, "segregated_element": null, "method": "Periodic cells of alternating semiconductor and contact, each with two interfaces and its own orientation of the contact, which takes the strain. The learned potential PET-MAD chose each cell's endings and arrangement. Our DFT code then relaxed all but the semiconductor's middle in r²SCAN (PAW, 480 eV). A barrier joins r²SCAN's Fermi level to the bulk's HSE06 band edges through the electrostatic potential in that middle, with spin–orbit coupling in the valence edge. It is the named face's, and the interface energy is the mean of that face's and the opposite one's. The interface energy is against the bulk semiconductor and the strained contact, whose strain energy is the learned potential's, at the chemical potentials given, which are in the middle of any range that is left free, and against the pure element for any added atoms. That with no reservoir has each cell at the potentials that favour it least, of those that the two crystals allow. A relaxation has settled once its forces are under 0.12 eV/Å and the next step promises under 0.03 eV, or once they are under 0.35 eV/Å and two steps have gained under 0.03 eV.", "check_against_measurements": {"summary": "This method failed its comparison with measurements on such contacts. Against 8 published barriers of cleanly laid or reacted contacts on bare 6H-SiC, it was 0.39 eV off (root mean square), and 0.18 eV too high on average. Seven more, on oxygen-covered 3C-SiC, were 0.71 eV too low. Over all 15, the difference between two contacts was 0.51 eV off, which is worse than the 0.41 eV of predicting none, and had the right sign in only 12 of 23 pairs that differ by 0.2 eV or more. Most compounds, and interface energies, are unchecked. The calculated gaps are 0.11 to 0.14 eV under the measured ones in Hara's thesis (Kyoto University). So these values are this method's, and aren't known to be a real contact's.", "properties": {}}, "notes": ["with one cell, the barrier is that of the arrangement found, and another search could give a different one", "on this polar face the barrier is rough, as the potential's slope in the semiconductor's middle is followed in a straight line to the face", "every interface is clean and at 0 K; the search lets the outer 3 to 4 Å of each crystal mix, which for a reactive metal can take up most or all of the contact, as that may be only 11 Å thick", "the search is short and can miss the lowest arrangement, and the barriers have no image lowering or band bending", "the k-mesh is shifted to leave out the zone's centre, so states at a band's very edge aren't sampled; a negative barrier means that the Fermi level lies in the band, and its size is rough", "VASP supplied the band edges' small steps from the k-mesh to the true extrema, and the spin–orbit shift", "the search could add or remove outer atoms, so the element that meets the contact needn't be the one that usually ends this face"], "electron_barrier_eV": 1.23, "hole_barrier_eV": 1.68, "hse06_band_gap_eV": 2.91, "interface_energy_J_per_m2": 1.49, "interface_energy_with_no_reservoir_J_per_m2": 1.6, "values_are": "means over the cells", "cells_without_a_result": 0, "barrier_standard_error_eV": 0.27, "barrier_standard_error_is": "from the 0.27 eV by which such a contact's cells usually scatter", "chemical_potentials_against_the_elements_eV": {"Si": -0.36, "C": -0.36, "Zr": -1.08}, "cells": [{"contact_face": "(110)", "contact_strains_percent": [0.7, -1.6], "area_angstrom2": 24.6, "formula": "C24Si30Zr14", "electron_barrier_eV": 1.23, "hole_barrier_eV": 1.68, "interface_energy_J_per_m2": 1.49, "rough_electron_barrier_at_the_opposite_face_eV": 0.95, "k_mesh": [6, 6, 1], "largest_force_eV_per_angstrom": 0.054, "relaxation_settled": true, "thickest_mixed_layer_angstrom": 0.0, "contact_atoms": 20, "contact_atoms_over_3.6_angstrom_from_the_semiconductors": 14, "structure_from_the_learned_potential": {"lattice_angstrom": [[0.0, 5.329, 0.0], [-4.615, -2.664, 0.0], [-0.763, -2.215, 35.851]], "species": ["Zr", "Si", "Si", "Zr", "Zr", "Zr", "C", "C", "C", "Si", "Si", "Si", "C", "C", "C", "Si", "Si", "Si", "C", "C", "C", "Si", "Si", "Si", "C", "C", "C", "Si", "Si", "Si", "C", "C", "C", "Si", "Si", "Si", "C", "C", "C", "Si", "Si", "Si", "C", "C", "C", "Si", "Si", "Si", "C", "C", "C", "Si", "Si", "Si", "Zr", "Zr", "Zr", "Si", "Si", "Zr", "Zr", "Zr", "Zr", "Si", "Si", "Zr", "Zr", "Zr"], "cartesian_positions_angstrom": [[-0.775, 1.325, -15.095], [-0.764, 3.989, -14.282], [-3.078, 2.665, -14.282], [-3.07, -0.001, -13.218], [-1.535, 2.642, -12.036], [-0.012, 0.008, -12.036], [-0.022, 3.568, -10.399], [-3.075, 3.527, -10.398], [-1.524, 0.896, -10.388], [-4.574, -0.864, -9.749], [-1.582, -0.868, -9.748], [-3.081, 1.728, -9.748], [-4.612, -0.886, -7.868], [-1.544, -0.887, -7.866], [-3.078, 1.772, -7.866], [-0.002, -0.001, -7.238], [-1.54, 2.664, -7.238], [-3.077, -0.0, -7.222], [-3.078, -0.0, -5.34], [-0.001, -0.0, -5.349], [-1.54, 2.664, -5.348], [-0.002, 1.775, -4.716], [-1.538, 4.44, -4.717], [-3.078, 1.778, -4.717], [0.0, 1.776, -2.831], [-1.538, 4.441, -2.831], [-3.077, 1.776, -2.831], [-1.538, 0.888, -2.204], [-3.077, -1.776, -2.204], [0.0, 3.553, -2.204], [-1.538, 0.888, -0.317], [-3.077, -1.776, -0.317], [0.0, 3.553, -0.317], [-3.077, 0.0, 0.314], [0.0, 0.0, 0.314], [-1.538, 2.664, 0.314], [-3.077, 0.0, 2.206], [0.0, 0.0, 2.206], [-1.538, 2.664, 2.206], [-1.538, 0.888, 2.831], [-3.077, -1.776, 2.831], [0.0, 3.553, 2.831], [-1.537, 0.898, 4.727], [-3.085, -1.782, 4.726], [0.009, 3.548, 4.727], [0.001, 1.778, 5.367], [-1.539, 4.44, 5.299], [-3.075, 1.776, 5.367], [-1.543, 4.44, 7.147], [-3.075, 1.777, 7.284], [-4.614, -0.885, 7.284], [-0.056, 5.296, 7.834], [-1.536, 2.726, 7.852], [-3.023, -0.028, 7.854], [-4.604, -0.92, 9.893], [-3.096, 1.802, 9.894], [-1.534, 4.44, 10.978], [-3.843, 0.441, 12.16], [-1.537, 1.777, 12.161], [-3.847, 3.105, 12.978], [-2.272, 0.382, 14.499], [-0.804, 3.17, 14.502], [-3.844, 3.107, 15.977], [-3.842, 0.442, 16.861], [-1.536, 1.774, 16.862], [-1.534, 4.439, 17.741], [-4.575, -0.952, 19.218], [-3.11, 1.841, 19.219]]}, "structure_relaxed_in_r2scan": {"lattice_angstrom": [[0.0, 5.329, 0.0], [-4.615, -2.664, 0.0], [-0.806, -2.238, 35.81]], "species": ["Zr", "Si", "Si", "Zr", "Zr", "Zr", "C", "C", "C", "Si", "Si", "Si", "C", "C", "C", "Si", "Si", "Si", "C", "C", "C", "Si", "Si", "Si", "C", "C", "C", "Si", "Si", "Si", "C", "C", "C", "Si", "Si", "Si", "C", "C", "C", "Si", "Si", "Si", "C", "C", "C", "Si", "Si", "Si", "C", "C", "C", "Si", "Si", "Si", "Zr", "Zr", "Zr", "Si", "Si", "Zr", "Zr", "Zr", "Zr", "Si", "Si", "Zr", "Zr", "Zr"], "cartesian_positions_angstrom": [[-0.741, 1.341, -15.115], [-0.734, 4.008, -14.299], [-3.042, 2.678, -14.305], [-3.027, 0.02, -13.393], [-1.49, 2.653, -12.052], [0.035, 0.044, -12.055], [-0.029, 3.574, -10.382], [-3.071, 3.518, -10.384], [-1.525, 0.893, -10.412], [-4.569, -0.862, -9.762], [-1.574, -0.87, -9.756], [-3.079, 1.731, -9.756], [-4.618, -0.89, -7.871], [-1.552, -0.886, -7.865], [-3.082, 1.765, -7.866], [-0.006, -0.005, -7.242], [-1.546, 2.662, -7.242], [-3.083, -0.003, -7.226], [-3.082, -0.002, -5.339], [-0.004, -0.002, -5.348], [-1.542, 2.662, -5.348], [-0.005, 1.774, -4.716], [-1.541, 4.438, -4.717], [-3.08, 1.776, -4.717], [0.0, 1.776, -2.831], [-1.538, 4.441, -2.831], [-3.077, 1.776, -2.831], [-1.538, 0.888, -2.204], [-3.077, -1.776, -2.204], [0.0, 3.553, -2.204], [-1.538, 0.888, -0.317], [-3.077, -1.776, -0.317], [0.0, 3.553, -0.317], [-3.077, 0.0, 0.314], [0.0, 0.0, 0.314], [-1.538, 2.664, 0.314], [-3.077, 0.0, 2.206], [0.0, 0.0, 2.206], [-1.538, 2.664, 2.206], [-1.538, 0.888, 2.831], [-3.077, -1.776, 2.831], [0.0, 3.553, 2.831], [-1.536, 0.898, 4.721], [-3.084, -1.78, 4.72], [0.01, 3.549, 4.721], [0.003, 1.778, 5.367], [-1.538, 4.441, 5.3], [-3.074, 1.778, 5.367], [-1.54, 4.441, 7.139], [-3.073, 1.78, 7.277], [-4.61, -0.886, 7.277], [-0.067, 5.291, 7.845], [-1.531, 2.741, 7.869], [-3.008, -0.031, 7.868], [-4.587, -0.921, 9.877], [-3.09, 1.814, 9.877], [-1.542, 4.438, 11.019], [-3.849, 0.441, 12.157], [-1.54, 1.772, 12.154], [-3.854, 3.102, 12.978], [-2.268, 0.373, 14.49], [-0.816, 3.171, 14.49], [-3.849, 3.106, 15.942], [-3.851, 0.441, 16.832], [-1.544, 1.773, 16.838], [-1.543, 4.437, 17.702], [-4.571, -0.968, 19.179], [-3.122, 1.849, 19.181]]}}], "notes_on_the_results": {"notes": ["the search could add or remove atoms at the chemical potentials given, as if from a reservoir, and the interface energy includes what that gained; had the two crystals been their only source, with pure elements left over, the same cells would give 1.60 J/m², or less if those elements reacted in turn"]}, "run_times": ["structure search with the learned potential PET-MAD, 3 runs (68 to 171 atoms): 499 to 795 s each on 16 vCPUs (AMD EPYC).", "r²SCAN relaxation in our DFT code (68 atoms): 82 s on 16 vCPUs (Intel Xeon).", "r²SCAN single point in our DFT code (68 atoms): 134 s on 16 vCPUs (Intel Xeon)."]}